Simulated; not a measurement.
{"formula": "Ca2Ni2Sn", "space_group": "C2/c", "property": "orbital make-up of the electronic states", "method": {"name": "r²SCAN, with Löwdin's projections of the states", "program": "our DFT code", "known_error": "In our tests on 61 crystals, our DFT code and VASP agreed within 0.05 eV on a centre and 1 point on a share nine times in ten, but another choice of orbitals often changes a share by 10 to 60% of itself, and typically moves a centre by 0.1 eV, or by 0.3 for an early metal's d and 0.7 for a metal's p."}, "notes": ["Our DFT code projects the states on free atoms' orbitals, made orthogonal by Löwdin's method, and our own script averages over energy, so counts and shares are approximate.", "A shell's centre is the mean energy of the middle 80% of its filled states, over all its element's atoms, and its marks are the means around their 10% and 90% points. Its count includes its share of the bonds, so a formally empty shell has one too.", "Energies are from the Fermi level, and states are counted down to −12 eV, or −17 for Sn 5s and Sn 5p. A shell may have gaps between its marks, so its centre is a mean and needn't be a level. Weight in a distant band can pull a mark far out, and the centre too.", "Densities of states are of both spins, and are converged to about 5%, except beside narrow peaks and in dips. Those at the Fermi level are averaged over about 0.1 eV, so beside a steep edge they take in its tail.", "The rest of the states lies in shells that aren't named, such as most elements' outer s, or in no orbital, as between the atoms. Most metals' empty p shells aren't projected on, so their neighbours' counts and shares take in part of that weight.", "The empty d shell of Ca is projected on for the shares, and not for the counts.", "The d shell of Ca is wide enough to take in part of the neighbours' states, so its weight at the Fermi level can be too high.", "These states are calculated without spin–orbit coupling, which would split Sn 5p."], "structure": {"cell": {"a": 9.527, "b": 5.638, "c": 7.882, "beta": 102.62}, "sites": [["Ca", "8f", 0.1487, 0.137, 0.1479], ["Ni", "8f", 0.1397, 0.3564, 0.5001], ["Sn", "4e", 0, 0.6264, 0.25]], "relaxed_in": "r²SCAN", "starting_structure": "a calculated one from the Alexandria database"}, "values": {"filled_shells": {"Ni 3d": {"electrons_per_atom": 9.0, "centre_eV": -1.61, "lower_mark_eV": -2.5, "upper_mark_eV": -0.9}, "Sn 5s": {"electrons_per_atom": 1.6, "centre_eV": -7.78, "lower_mark_eV": -8.7, "upper_mark_eV": -3.1}, "Sn 5p": {"electrons_per_atom": 3.7, "centre_eV": -2.76, "lower_mark_eV": -4.5, "upper_mark_eV": -0.6}}, "states_at_the_fermi_level_per_eV_per_atom": 0.73, "mean_states_per_eV_per_atom_in_ranges_from_the_fermi_level": {"−1.5 to 0 eV": 1.38, "−0.3 to 0 eV": 0.54, "0 to 0.3 eV": 0.72, "0 to 1.5 eV": 0.52}, "shares_at_the_fermi_level_percent": {"Ni 3d": 43, "Sn 5p": 21, "Ca 3d": 20, "Sn 5s": 1, "the rest": 14}, "states_at_the_fermi_level_per_eV_per_atom_of_its_element": {"Ca 3d": 0.36, "Ni 3d": 0.79, "Sn 5s": 0.031, "Sn 5p": 0.78}}, "ground_state": {"method": "r²SCAN", "program": "our DFT code", "energy_above_hull_meV_per_atom": 93, "magnetic_order": "none"}, "notes_on_the_results": {"notes": ["Within 1.5 eV of the Fermi level the density of states, per eV and atom and averaged over about 0.1 eV, is highest (3.93) at −1.40 eV. It stays above half of that from −2.08 to −1.23 eV, which reaches beyond those 1.5 eV. Within 1.5 eV of the Fermi level it is lowest (0.31) at −0.30 eV."]}, "run_times": {"this_property": ["Our DFT code, r²SCAN single point with density of states, 2 runs (10 atoms, 320 k-points, 1,764-point k-mesh for the density of states): 43 to 53 s each on 16 vCPUs (AMD EPYC).", "Of these, the runs added for the analysis of the shells (methods run: r²SCAN) used 11 vCPU-minutes.", "Of these, the runs added for the analysis of the Fermi level (methods run: r²SCAN) used 14 vCPU-minutes.", "A calculation may also rest on runs that weren't added for it."]}}